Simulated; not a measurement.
{"formula": "NbO(AsO4)", "space_group": "P4/n", "property": "point defect", "of": {"defect": "interstitial H"}, "method": {"name": "DD-RSH-CAM supercell at one k-point, with the atoms held where r²SCAN left them after a search in PBEsol, and corrected for its size", "program": "VASP 6.6.1, with our DFT code for the band gap and the permittivities, and pydefect 0.10.1 for the correction"}, "notes": ["Charges from +1 to −1 were calculated, in a supercell of 84 atoms whose images lie 10.1 Å apart. There, at one mean-value k-point, away from Γ, VASP relaxed eleven defect structures with PBEsol, and then, with r²SCAN, the best at each charge that the defect held. A relaxation stops, often at its first step in the second functional, once it is predicted to gain under 4 meV more in the first or 8 meV in the second, and that gain is counted. One that runs out of steps may have up to 50 meV left. The size correction (after Kumagai and Oba) uses a static permittivity of 7.8 to 16.2 by axis.", "VASP then ran DD-RSH-CAM on three of the defect's structures and on the perfect cell, with the atoms held. Those are the states that were stable in r²SCAN or might become so, and the hybrid hasn't tested any other charge. The valence-band top is the perfect cell's highest level, moved by r²SCAN's step from its k-point to the true top, and the gap of 6.3 eV is DD-RSH-CAM's by our DFT code. DD-RSH-CAM's share of exact exchange falls from 100% at short range to 25% at long range, which is the inverse of the crystal's electronic permittivity, and is half way between at 0.3 Å. Where a band edge is made of d levels whose shell isn't full, DD-RSH-CAM's gap can be far too wide: by 1 to 3 eV in the monoxides from MnO to NiO (Liu et al., 2020, J. Phys.: Condens. Matter 32, 015502). In our tests it is 0.7 eV too wide in TiO₂, whose shell is empty, and in LiCoO₂, whose cobalt has no moment, it is 6.5 eV where HSE06 gives 4.2.", "Only its likeliest places were calculated, so a lower one may have been missed. Only the nearest neighbours are listed, so longer bonds may be left out.", "The remaining notes are on the crystal's structure and ground state.", "In a wide-gap oxide of Ti, V, Nb, Ta, Mo or W, the gap in r²SCAN is typically 0 to 15% below the measured edge of absorption, by our tests."], "caution": "Some of these results are doubtful; see the notes after them.", "structure": {"origin_choice": 2, "cell": {"a": 6.569, "c": 4.083}, "sites": [["Nb", "2c", 0.25, 0.25, 0.2932], ["As", "2a", 0.25, 0.75, 0], ["O", "2c", 0.25, 0.25, 0.7257], ["O", "8g", 0.0464, 0.6974, 0.7675]], "relaxed_in": "r²SCAN", "starting_structure": "a calculated one, made by putting other elements into a structure from the Materials Project or the Crystallography Open Database and relaxing it with the learned potential PET-OMat"}, "values": {"host_band_gap_eV": 6.33, "stable_charges": [1, 0, -1], "transition_levels": [{"charges": "+1/0", "above_valence_band_eV": 4.47, "below_conduction_band_eV": 1.86}, {"charges": "0/-1", "above_valence_band_eV": 5.76, "below_conduction_band_eV": 0.57}]}, "ground_state": {"method": "r²SCAN", "program": "our DFT code", "energy_above_hull_meV_per_atom": 0, "magnetic_order": "none"}, "notes_on_the_results": {"notes": ["As the Fermi level rises through the gap, the defect's charge goes from +1 to 0, then −1. (+1/0) lies 4.47 eV above the valence-band top and 1.86 eV below the conduction-band bottom. (0/−1) lies 5.76 eV above the valence-band top and 0.57 eV below the conduction-band bottom.", "Counting from the valence-band top, the study from r²SCAN's energies, in HSE06's gap of 4.8 eV, has (+1/−1) at 3.79 eV. That puts (+1/−1) 1.04 eV below HSE06's conduction-band bottom.", "At a charge of +1, it has 1 O at 1.01 Å. At a charge of 0, with one unpaired electron and 79% of the atoms' spin on one Nb, it has 1 O at 0.98 Å. At a charge of −1, it has 1 O at 1.01 Å, and one O atom has moved 0.9 Å towards it.", "At a charge of 0, DD-RSH-CAM leaves a force of 1.2 eV/Å, net of any in the perfect cell, on an atom, so that state might gain up to some tenths of an eV by relaxing."], "on_the_method": {"known_error": "This sort of defect wasn't checked systematically, but donors' levels deeper than 0.1 eV were 0.4 eV from measured ones on average, and anion vacancies' 0.2 eV."}}, "run_times": {"this_property": ["Our DFT code, r²SCAN DFPT permittivity and Born charges with their ground state (14 atoms, 48 k-points, further k-points of its own for the field's response): 22 s on 4 vCPUs (AMD EPYC 9R45).", "Our DFT code, RPA@r²SCAN dielectric matrix at one q-point with its ground state (14 atoms, 2 k-points, 735 empty bands, 150 eV screening cutoff): 11 s on 16 vCPUs (AMD EPYC).", "Our DFT code, DD-RSH-CAM single point (14 atoms, 45 k-points): 21 s on 16 vCPUs (AMD EPYC).", "Our DFT code, DD-RSH-CAM's screened stand-in single point with band energies (14 atoms, 45 k-points, bands at 2 k-points): 46 s on 16 vCPUs (Intel Xeon).", "Our DFT code, r²SCAN single point (14 atoms, 48 k-points): 6 s on 4 vCPUs (AMD EPYC).", "Our DFT code, HSE06 single point with band energies (14 atoms, 45 k-points, bands at 2 k-points): 24 s on 16 vCPUs (Intel Xeon).", "Our DFT code, r²SCAN single point with band energies (14 atoms, 128 k-points, bands at 4 k-points): 11 s on 4 vCPUs (Intel Xeon).", "Our DFT code, r²SCAN DFPT Γ-point phonons, permittivity and Born charges with their ground state (14 atoms, 48 k-points, further k-points of its own for the field's response): 87 s on 4 vCPUs (AMD EPYC).", "pydefect, finite-size charge corrections, 20 runs: 2 to 5 s each on 4 vCPUs, summing to 64 s.", "Its runs, timed or not, include those on the perfect crystal, and the semilocal search for the defect's structures."]}}